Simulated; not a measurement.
{"title": "The resistivity that dilute N adds to Al5Mo", "method": "Plane-wave PAW DFT in our DFT code, at 570 eV with a Fermi–Dirac smearing of 0.1 eV. In a small cell of 96 sites, r²SCAN relaxed each defect from one or more shaken starts with no symmetry, and the lowest end was searched for lower electronic and magnetic states in each functional but LAK, which is run without spin, and only where r²SCAN finds no moment. A moment that gains under 0.01 eV is dropped. That form, and up to two within 0.2 eV of it, were then relaxed with their symmetry held in a large cell of 192 sites at the crystal's own lattice, which chose between them. The resistivity is that of a lone defect in the infinite metal, to all orders in the large cell's self-consistent potential (on 3×3×3 k-points), and is averaged over its equivalent sites and orientations. One at.% is one defect for each 100 of the crystal's atoms. At the Al site 12c and the Al site 18e, a separate search in that small cell began with the guest in holes beside the empty site, or in the place of an unlike neighbour that had moved onto it. A few of its lowest new ends were further starts, and were ranked in the large cell too. One is taken if it's lower by about 0.02 eV or more. PBEsol, RPBE and LAK take the same structure, scaled to their own volume of the crystal. It's the cold, dilute limit, with no phonons, clusters or Kondo effect, and with no spin–orbit coupling unless that is named.", "our tests": "In our r²SCAN tests on about ten symmetric defects in six good metals, a denser mesh or a smearing of 0.04 eV changed the resistivity by at most 2%, and a cell of half the size by at most 4% (or 5% for one very weak scatterer). On 28 impurities' places, about twice as many fresh starts of the same kinds found nothing lower by more than about 0.01 eV, but other kinds of start often did. The functionals' spread is no bound on the error. Every guest between the sites also had a separate search, which began with it in a host atom's place. That found a lower form for about one in twelve, all in compounds, and their records give that form or tell of it. About half of all the guests between the sites also had a wider search in VASP, which led to a form lower than ours for about 4% of them, so some of the rest probably have one too. Where H, B, C, N, O, F, P, S, Cl or Ar stands for a host atom, it was also searched from farther off that site. That found a lower form or pair at about one site in five, as their records say. Other guests had that search only in a few roomy hosts. About 600 of the searched sites also had a wider search in VASP, which led to a still lower form or pair at about 4% of them, so some of the rest probably have one too.", "lab check": "This method passed its lab check on elemental metals. The main method differed from the measured residual resistivities of 67 solutes and vacancies, in 12 elemental metals, by 30% on average, where our limit for passing is 35%. The 6 vacancies were off by a factor of 1.6 on average (5 too high), and the 12 solutes in cobalt by a factor of 1.6 on average (11 too low). The worst was a magnetic solute, too low by a factor of 4.9 in r²SCAN, but within a quarter in three other functionals. The main method differed from 6 less certain values, among them Ru's only two, by a factor of 2.3 on average. We found no measurement for Rh, Ir or a compound.", "host": {"formula": "Al5Mo", "structure": "space group R-3c", "space group": "R-3c (167)", "a, b and c in r²SCAN, Å": [4.904, 4.904, 26.216]}, "defects": [{"defect": "N between the sites", "the added resistivity in the dilute limit, in µΩ·cm per at.%, as a mean over directions": {"r²SCAN": 21.0, "PBEsol": 21.3, "RPBE": 21.7, "LAK": 20.6}, "the methods' range, as % of their mean": 5, "that resistivity along each axis, in r²SCAN": {"a": 24.5, "c": 14.0}, "that resistivity from the small cell, in r²SCAN": {"relaxed": 21.8}, "the relaxed defect, in r²SCAN": {"nearest atoms' distances from it, Å (and those of their sites in the perfect crystal)": ["3 Al at 1.86 (1.68)", "2 Al at 1.99 (2.12)"], "largest move of a host atom, Å": 0.18, "swelling of the crystal at a fixed number of sites, Å³, from the stress": 7.4}, "search": {"starts": 8, "of which ended in this form": 2, "next lowest ends, in r²SCAN": [{"eV higher, in the small cell": 1.08, "nearest atoms": {"Al": 4}, "shortest distance, Å": 1.82}, {"eV higher, in the small cell": 1.3, "nearest atoms": {"Al": 5, "Mo": 1}, "shortest distance, Å": 1.93}, {"eV higher, in the small cell": 2.02, "nearest atoms": {"Al": 3, "Mo": 1}, "shortest distance, Å": 1.79}]}}, {"defect": "N in a hole 2.3 Å from a vacancy on the Al site 12c", "the added resistivity in the dilute limit, in µΩ·cm per at.%, as a mean over directions": {"r²SCAN": 29.0, "PBEsol": 29.6, "RPBE": 29.9, "LAK": 28.1}, "the methods' range, as % of their mean": 6, "that resistivity along each axis, in r²SCAN": {"a": 31.3, "c": 24.4}, "that resistivity from the small cell, in r²SCAN": {"relaxed": 29.3, "with the host's atoms left on their sites": 36.1}, "the relaxed defect, in r²SCAN": {"nearest atoms' distances from it, Å (and those of their sites in the perfect crystal)": ["3 Al at 1.81 (1.70)", "1 Al at 1.86 (1.92)"], "largest move of a host atom, Å": 0.17, "distance from the site's middle, Å": 2.32, "swelling of the crystal at a fixed number of sites, Å³, from the stress": 7.1}, "search": {"starts": 7, "of which ended in this form": 1, "next lowest ends, in r²SCAN": [{"eV higher, in the large cell": 0.44, "nearest atoms": {"Al": 4, "Mo": 1}, "shortest distance, Å": 1.88}, {"eV higher, in the small cell": 1.53, "nearest atoms": {"Al": 4}, "shortest distance, Å": 1.85}, {"eV higher, in the small cell": 2.6, "nearest atoms": {"Al": 4, "Mo": 2}, "shortest distance, Å": 1.9}]}, "doubts": ["Some of these results are doubtful; see the notes after them."], "notes_on_the_results": {"doubts": ["In r²SCAN it lies 0.3 eV above two separate defects, N between the sites and a vacancy on the Al site 12c, so it's probably only metastable against parting into those."]}}, {"defect": "N beside a vacancy on the Al site 18e", "the added resistivity in the dilute limit, in µΩ·cm per at.%, as a mean over directions": {"r²SCAN": 30.6, "PBEsol": 31.2, "RPBE": 31.6, "LAK": 29.7}, "the methods' range, as % of their mean": 6, "that resistivity along each axis, in r²SCAN": {"a": 33.0, "c": 25.9}, "that resistivity from the small cell, in r²SCAN": {"relaxed": 32.6, "with the host's atoms left on their sites": 44.1}, "the relaxed defect, in r²SCAN": {"nearest atoms' distances from it, Å (and those of their sites in the perfect crystal)": ["2 Al at 1.83 (1.67)", "2 Al at 1.87 (2.12)"], "largest move of a host atom, Å": 0.35, "distance from the site's middle, Å": 1.72, "swelling of the crystal at a fixed number of sites, Å³, from the stress": 2.8}, "search": {"starts": 11, "of which ended in this form": 1, "next lowest ends, in r²SCAN": [{"eV higher, in the large cell": 0.36, "nearest atoms": {"Al": 4, "Mo": 1}, "shortest distance, Å": 1.89}, {"eV higher, in the large cell": 0.57, "nearest atoms": {"Al": 4, "Mo": 1}, "shortest distance, Å": 1.89}, {"eV higher, in the small cell": 0.89, "nearest atoms": {"Al": 3, "Mo": 1}, "shortest distance, Å": 1.83}]}, "doubts": ["Some of these results are doubtful; see the notes after them."], "notes_on_the_results": {"doubts": ["In r²SCAN it lies 0.4 eV above two separate defects, N between the sites and a vacancy on the Al site 18e, so it's probably only metastable against parting into those."]}}, {"defect": "N beside a vacancy on the Mo site", "the added resistivity in the dilute limit, in µΩ·cm per at.%, as a mean over directions": {"r²SCAN": 85.4, "PBEsol": 84.4, "RPBE": 85.4, "LAK": 86.1}, "the methods' range, as % of their mean": 2, "that resistivity along each axis, in r²SCAN": {"a": 89.1, "c": 78.0}, "that resistivity from the small cell, in r²SCAN": {"relaxed": 88.9, "with the host's atoms left on their sites": 83.6}, "the relaxed defect, in r²SCAN": {"nearest atoms' distances from it, Å (and those of their sites in the perfect crystal)": ["1 Al at 1.94 (1.86)", "1 Al at 1.94 (1.99)", "1 Al at 1.95 (2.00)", "1 Al at 1.99 (2.00)", "1 Al at 1.99 (2.03)"], "largest move of a host atom, Å": 0.15, "distance from the site's middle, Å": 1.93, "swelling of the crystal at a fixed number of sites, Å³, from the stress": 4.2}, "search": {"starts": 6, "of which ended in this form": 2, "next lowest ends, in r²SCAN": [{"eV higher, in the large cell": 0.11, "nearest atoms": {"Al": 4}, "shortest distance, Å": 1.84}, {"eV higher, in the small cell": 0.46, "nearest atoms": {"Al": 4}, "shortest distance, Å": 1.83}, {"eV higher, in the small cell": 0.55, "nearest atoms": {"Al": 5}, "shortest distance, Å": 1.87}]}, "doubts": ["Some of these results are doubtful; see the notes after them."], "notes_on_the_results": {"doubts": ["In r²SCAN it lies 0.2 eV above two separate defects, N between the sites and a vacancy on the Mo site, so it's probably only metastable against parting into those."]}}], "where it sits": {"about": "Each place's energy over the lowest one's, in eV, with any host atom that it replaces returned to the crystal. Vibrations are left out, and this doesn't say how much dissolves. The energies depend on the host's chemical potentials, and are given at the two outer bounds, where one of its own point defects costs nothing. A compound that forms a second phase first can stop an eV or more short of either. A functional is left out if those defects lack it, or if in it they would form by themselves. A place that is lowest at both bounds is lowest at any composition, and otherwise these don't settle it.", "at the bound that is rich in Al": {"between the sites": {"r²SCAN": 0.0, "PBEsol": 0.0, "RPBE": 0.0}, "in a hole 2.3 Å from a vacancy on the Al site 12c": {"r²SCAN": 1.62, "PBEsol": 1.64, "RPBE": 1.35}, "beside a vacancy on the Al site 18e": {"r²SCAN": 1.54, "PBEsol": 1.5, "RPBE": 1.3}, "beside a vacancy on the Mo site": {"r²SCAN": 0.64, "PBEsol": 0.63, "RPBE": 0.54}}, "at the bound that is rich in Mo": {"between the sites": {"r²SCAN": 0.0, "PBEsol": 0.0, "RPBE": 0.0}, "in a hole 2.3 Å from a vacancy on the Al site 12c": {"r²SCAN": 1.08, "PBEsol": 1.13, "RPBE": 0.85}, "beside a vacancy on the Al site 18e": {"r²SCAN": 0.99, "PBEsol": 0.98, "RPBE": 0.81}, "beside a vacancy on the Mo site": {"r²SCAN": 3.36, "PBEsol": 3.2, "RPBE": 3.0}}, "halfway between those": {"between the sites": {"r²SCAN": 0.0, "PBEsol": 0.0, "RPBE": 0.0}, "in a hole 2.3 Å from a vacancy on the Al site 12c": {"r²SCAN": 1.35, "PBEsol": 1.38, "RPBE": 1.1}, "beside a vacancy on the Al site 18e": {"r²SCAN": 1.27, "PBEsol": 1.24, "RPBE": 1.05}, "beside a vacancy on the Mo site": {"r²SCAN": 2.0, "PBEsol": 1.91, "RPBE": 1.77}}}, "series": ["The resistivity of N between the sites in conductors for wiring", "The resistivity of foreign atoms between the sites of Al5Mo", "The resistivity of N in place of an atom in conductors for wiring", "The resistivity of foreign atoms on the Al site 12c of Al5Mo", "The resistivity of foreign atoms on the Al site 18e of Al5Mo", "The resistivity of foreign atoms on the Mo site of Al5Mo"], "structures, in r²SCAN": {"crystal": {"primitive vectors, Å": [[-4.9036, 0.0, 0.0], [2.4518, -4.2467, 0.0], [2.4518, 1.4156, 8.7385]], "atoms, Å": ["Al 0 -2.8311 0.0601", "Al -1.6847 0 6.5539", "Al 1.6847 -2.8311 2.1846", "Al 0 -2.8311 4.3092", "Al -0.8423 -1.3721 2.1846", "Al 0 0 8.6784", "Al 0.8423 -1.459 6.5539", "Al 0 0 4.4294", "Al -3.2941 -0.0434 2.1846", "Al 3.2941 -2.7877 6.5539", "Mo 2.4518 -1.4156 4.3693", "Mo 0 0 0"], "supercell, in primitive vectors": [[2, -1, 1], [-2, -1, 1], [-2, -3, -1]]}, "N between the sites": {"place in the crystal, Å": [0.0, 0.0, 6.554], "nearest atoms, from there": ["N 0 0 0", "Al 0.932 1.614 0", "Al -1.864 0 0", "Al 0.932 -1.614 0", "Al 0 0 1.989", "Al 0 0 -1.989", "Al -1.615 -2.797 0", "Al -1.615 2.797 0", "Al 3.23 0 0", "Al 2.443 -1.407 2.237", "Al -2.44 -1.412 2.237", "Al 2.443 1.407 -2.237", "Al -2.44 1.412 -2.237", "Al -0.003 2.819 2.237", "Al -0.003 -2.819 -2.237", "Mo 2.501 1.45 2.212", "Mo -2.506 1.441 2.212", "Mo 0.005 -2.891 2.212", "Mo -2.506 -1.441 -2.212", "Mo 0.005 2.891 -2.212", "Mo 2.501 -1.45 -2.212", "Al -4.104 1.49 0.012", "Al 0.762 4.299 -0.012", "Al 3.342 2.809 0.012", "Al -4.104 -1.49 -0.012", "Al 0.762 -4.299 0.012", "Al 3.342 -2.809 -0.012"]}, "N in a hole 2.3 Å from a vacancy on the Al site 12c": {"place of the site that lost its atom, Å": [0.0, -2.831, 0.06], "nearest atoms, from there": ["N 0 0 2.325", "Al -0.906 -1.529 2.003", "Al 1.777 -0.021 2.003", "Al -0.871 1.549 2.003", "Al 0.723 1.409 -2.167", "Al -1.582 -0.078 -2.167", "Al 0.858 -1.331 -2.167", "Al 2.369 1.38 -0.133", "Al -2.38 1.362 -0.133", "Al 0.011 -2.742 -0.133", "Mo -2.6 -1.498 -0.094", "Mo 2.597 -1.502 -0.094", "Mo 0.002 3 -0.094", "Al -3.221 0.001 2.103", "Al 1.61 -2.79 2.103", "Al 1.611 2.789 2.103", "Al -1.611 2.883 -2.234", "Al 3.302 -0.046 -2.234", "Al -1.691 -2.836 -2.234", "Al 0 0 4.181", "Mo 0 0 -4.394", "Al -0.762 -4.251 2.121", "Al -3.3 2.785 2.121", "Al 4.062 1.466 2.121", "Al -3.323 -2.814 2.125", "Al 4.098 -1.471 2.125", "Al -0.775 4.285 2.125"]}, "N beside a vacancy on the Al site 18e": {"place of the site that lost its atom, Å": [-1.685, 0.0, 6.554], "nearest atoms, from there": ["N 1.717 0 0", "Al 1.472 0.009 1.853", "Al 1.472 -0.009 -1.853", "Al 0.09 -2.624 -0.014", "Al 0.09 2.624 0.014", "Al -2.287 1.399 0.02", "Al -2.287 -1.399 -0.02", "Al -0.791 -1.353 2.219", "Al -0.791 1.353 -2.219", "Mo -0.849 1.488 2.293", "Mo -0.849 -1.488 -2.293", "Al 2.641 1.581 0", "Al 2.641 -1.581 0", "Al -3.217 0.017 2.121", "Al -3.217 -0.017 -2.121", "Al 1.679 2.798 2.242", "Al 1.679 -2.798 -2.242", "Mo 1.676 -2.882 2.208", "Mo 1.676 2.882 -2.208", "Al 0.834 1.372 4.35", "Al 0.834 -1.372 -4.35", "Al 0.907 -1.403 4.326", "Al 0.907 1.403 -4.326", "Al -1.625 0.047 4.393", "Al -1.625 -0.047 -4.393", "Al -0.763 -4.22 2.098", "Al -0.763 4.22 -2.098", "Al 4.92 0 0"]}, "N beside a vacancy on the Mo site": {"place in the crystal, Å": [2.452, -1.416, 4.369], "nearest atoms, from there": ["N 0.771 1.441 -1.029", "Al -0.85 1.264 -2.088", "Al 0.832 -1.311 2.124", "Al 1.534 0.041 -2.151", "Al -1.562 -0.052 2.141", "Al -0.751 -1.443 -2.179", "Al 0.742 1.41 2.243", "Al 2.41 1.498 0.095", "Al -2.471 -1.431 -0.07", "Al 0.014 -2.869 0.061", "Al 2.489 -1.485 -0.066", "Al -2.541 1.408 0.09", "Al 0.038 2.921 -0.014", "Al 3.202 -0.03 2.152", "Al -1.554 2.811 2.16", "Al -1.649 -2.778 2.16", "Al 1.572 -2.816 -2.171", "Al -3.231 0.028 -2.163", "Al 1.642 2.807 -2.185", "Al -0.003 -0.015 -4.351", "Al -0.007 -0.009 4.392", "Al -3.189 2.828 -2.203", "Al -4.063 -1.367 2.195", "Al 4.049 1.38 -2.212", "Al 3.216 -2.84 2.197", "Al 0.863 4.208 2.204", "Al -0.853 -4.218 -2.203"]}}, "run_times": ["r²SCAN relaxation of the perfect crystal in our DFT code (12 atoms): 57 s on 8 vCPUs (AMD EPYC).", "r²SCAN relaxations from several starts, without symmetry, in our DFT code, 6 runs (96 to 97 atoms): 587 to 7,147 s each on 16 vCPUs (AMD EPYC, Intel Xeon, Intel Xeon 6975P-C).", "r²SCAN search for lower electronic states in our DFT code, 4 runs (96 to 97 atoms): 392 to 1,687 s each on 16 vCPUs (AMD EPYC, AMD EPYC 9755, Intel Xeon 6975P-C).", "PBEsol stresses of the perfect crystal, for its volume, in our DFT code (12 atoms): 118 s on 8 vCPUs (AMD EPYC).", "PBEsol search for lower electronic states in our DFT code, 3 runs (96 to 97 atoms): 156 to 511 s each on 16 vCPUs (AMD EPYC, Intel Xeon, Intel Xeon Platinum 8259CL).", "RPBE stresses of the perfect crystal, for its volume, in our DFT code (12 atoms): 119 s on 8 vCPUs (AMD EPYC).", "RPBE search for lower electronic states in our DFT code, 4 runs (96 to 97 atoms): 231 to 523 s each on 16 vCPUs (AMD EPYC, Intel Xeon, Intel Xeon 6975P-C).", "r²SCAN relaxation in our DFT code, 8 runs (192 to 193 atoms): 160 to 1,164 s each on 16 vCPUs (AMD EPYC, AMD EPYC 9755, Intel Xeon, Intel Xeon 6975P-C).", "r²SCAN residual resistivity in our DFT code, 11 runs (96 to 193 atoms): 173 to 739 s each on 16 vCPUs (AMD EPYC, AMD EPYC 9R45, Intel Xeon, Intel Xeon 6975P-C).", "PBEsol residual resistivity in our DFT code, 4 runs (192 to 193 atoms): 252 to 514 s each on 16 vCPUs (AMD EPYC, Intel Xeon, Intel Xeon 6975P-C).", "RPBE residual resistivity in our DFT code, 4 runs (192 to 193 atoms): 248 to 748 s each on 16 vCPUs (AMD EPYC, AMD EPYC 9755, Intel Xeon).", "LAK stresses of the perfect crystal, for its volume, in our DFT code (12 atoms): 163 s on 8 vCPUs (Intel Xeon).", "LAK residual resistivity in our DFT code, 4 runs (192 to 193 atoms): 202 to 529 s each on 16 vCPUs (AMD EPYC, Intel Xeon, Intel Xeon 6975P-C).", "r²SCAN single point on the perfect supercell in our DFT code, 2 runs (96 to 192 atoms): 33 to 34 s each on 16 vCPUs (AMD EPYC).", "PBEsol single point on the perfect supercell in our DFT code (192 atoms): 24 s on 16 vCPUs (AMD EPYC).", "RPBE single point on the perfect supercell in our DFT code (192 atoms): 48 s on 16 vCPUs (Intel Xeon).", "r²SCAN stresses of the perfect crystal, for its volume, in our DFT code (12 atoms): 168 s on 8 vCPUs (Intel Xeon).", "PBEsol search for lower electronic states in our DFT code, in which at least one calculation stopped for want of memory: 600 s on 16 vCPUs (Intel Xeon 6975P-C).", "PBEsol search for lower electronic states in our DFT code (96 atoms): 27 s on one H100."]}